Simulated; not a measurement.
{"formula": "YMg", "space_group": "Pm-3m", "property": "relaxed structure and ground state", "method": {"name": "revPBE", "program": "dft", "in_general": "The crystal is relaxed with density functional theory in a plane-wave PAW code, using revPBE, a GGA functional, with spin. DFT starts from a learned potential's guess (PET-MAD or PET-OMat) where that lies near the starting structure, and from the starting structure too where the guess goes far. A few collinear magnetic orders are tried wherever a moment survives, and the relaxation keeps the starting symmetry unless such an order lowers it. All this is at 0 K, for perfectly ordered crystals, without zero-point energy, spin–orbit coupling, a Hubbard U or long-range dispersion forces."}, "structure": {"cell": {"a": 3.837}, "sites": [["Y", "1a", 0, 0, 0], ["Mg", "1b", 0.5, 0.5, 0.5]], "relaxed_in": "revPBE", "starting_structure": "a measured one from the Crystallography Open Database", "before_relaxation": {"space_group": "Pm-3m", "cell": {"a": 3.797}, "sites": [["Y", "1a", 0, 0, 0], ["Mg", "1b", 0.5, 0.5, 0.5]]}}, "values": {"volume_Å3_per_atom": 28.25, "density_g_per_cm3": 3.33, "formation_energy_eV_per_atom": -0.108, "band_gap_eV": 0.0, "magnetic_order": "none"}, "measured": ["Measured at an unlisted temperature: a = 3.797 Å (Zanicchi et al., Journal of the Less-Common Metals 142, L31, 1988; COD 1539461). The relaxed volume is 3.2% larger."], "notes_on_the_results": {"notes": ["Relaxed YMg: space group Pm-3m, 2 atoms in the primitive cell, 28.25 Å³ per atom, 3.33 g/cm³", "Neighbours: Y has 8 Mg at 3.32 Å and 6 Y at 3.84 Å. Mg has 8 Y at 3.32 Å [cube]. The shortest Mg–Mg distance is 3.84 Å.", "Formation energy: −0.108 eV per atom, from hcp Y (space group P6_3/mmc) and hcp Mg (space group P6_3/mmc).", "Magnetism: no moments. No lower state came from starting with parallel or opposed spins.", "Band gap (revPBE): none, so it is a metal. The density of states at the Fermi level, averaged over about 0.1 eV, is 1.40 per eV per atom."]}, "run_times": {"this_calculation": ["revPBE single point, 9 runs: from 1 s (2 atoms, 11×11×11 k-mesh, light settings) to 5 s (4 atoms, 512 k-points, spin-polarised, light settings) on 4 vCPUs (AMD EPYC), summing to 26 s.", "revPBE relaxation, 2 runs (2 atoms, 3 steps): 3 s (13×13×13 k-mesh) and 5 s (3,456 k-points) on 4 vCPUs (AMD EPYC).", "revPBE single point with band energies (2 atoms, 864 k-points, bands at 140 k-points): 1 s on 4 vCPUs (AMD EPYC).", "Together these used 2.3 vCPU-minutes."]}}